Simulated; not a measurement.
{"formula": "Ca4GdO(BO3)3", "space_group": "Cm", "property": "the elastic constants, and the bulk, shear and Young's moduli", "method": {"name": "small strains, starting from the crystal as relaxed in vdW-DF3-opt2", "program": "VASP 6.6.1", "run_in": "vdW-DF3-opt2", "as_run": ["VASP strained the relaxed crystal, in vdW-DF3-opt2."], "in_general": "The cell is strained slightly along each independent direction, its atoms are relaxed, and the elastic constants are read from the stresses, in the ground state's own method and magnetic order. The moduli are Hill's means for a dense polycrystal at 0 K. They say how a perfect crystal gives at first, and nothing of when it yields or breaks. Our DFT code, VASP or ABINIT gives the forces and stresses, and our own scripts fit the constants to them. Outside our DFT code they also relax the atoms, and they correct VASP's stress for its cutoff."}, "notes": ["VASP strained the relaxed crystal, in vdW-DF3-opt2."], "values": {"bulk_modulus_in_GPa": 105, "shear_modulus_in_GPa": 42, "Young's_modulus_in_GPa": 111}, "structure": {"cell": {"a": 8.064, "b": 15.998, "c": 3.54, "beta": 101.16}, "sites": [["Ca", "4b", 0, 0.1127, 0], ["Ca", "4b", 0.1229, 0.3171, 0.3279], ["Gd", "2a", 0.3592, 0, 0.6712], ["B", "2a", 0.7339, 0, 0.3727], ["B", "4b", 0.3098, 0.1944, 0.7553], ["O", "2a", 0.1842, 0, 0.0908], ["O", "2a", 0.5588, 0, 0.2725], ["O", "4b", 0.1514, 0.1721, 0.5568], ["O", "4b", 0.3201, 0.4249, 0.4224], ["O", "4b", 0.3289, 0.269, 0.9541], ["O", "4b", 0.4484, 0.1427, 0.7511]], "relaxed_in": "vdW-DF3-opt2", "starting_structure": "a measured one from the Crystallography Open Database"}, "notes_on_the_results": {"notes": ["Elastic constants in GPa (atoms relaxed under strains of about 1%, x along a and y in the plane of a and b): C₁₁ = 169, C₁₂ = 67.6, C₁₃ = 83.8, C₂₂ = 174, C₂₃ = 68.7, C₃₃ = 162, C₄₄ = 27.4, C₅₅ = 43.6, C₆₆ = 50.9, C₁₅ = 2.2, C₂₅ = −0.6, C₃₅ = 4.2, C₄₆ = 4.5.", "A polycrystal, by Hill's mean: bulk modulus 105 GPa, shear modulus 42.0 GPa, Young's modulus 111 GPa, Poisson's ratio 0.32."]}, "run_times": {"this_calculation": ["The learned potential PET-OMat, finite-difference Hessian to precondition DFT's relaxation, 9 runs (18 atoms): 11 to 18 s each on 4 vCPUs, summing to 2.3 min.", "VASP, vdW-DF3-opt2 relaxation in a fixed cell for the elastic constants, 9 runs (18 atoms, 81 k-points, spin-polarised): from 3.0 min (3 steps) to 9.6 min (5 steps) on 32 vCPUs, summing to 53 min.", "Together these used 28 vCPU-hours."]}}